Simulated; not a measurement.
{"formula": "AgAs3O8", "space_group": "C2/m", "property": "dielectric response", "method": {"name": "r²SCAN perturbation theory, at 0 K", "program": "dft", "known_error": "In our tests against measurements, in r²SCAN, electronic permittivities under 5, in transition metals' compounds, were typically 10% off (4 crystals), and static ones under 20 were 4% off (85, mostly measured at room temperature)."}, "notes": ["In our tests on crystals that have gaps under 1.5 eV and no Pb or Bi, the electronic permittivity was up to 40% off.", "The indices and the reflectance, at normal incidence, hold well below the gap and above the vibrations, and the polarisability is by Clausius and Mossotti's relation. A single permittivity is a mean over directions, and the single index and the reflectance follow from the mean electronic permittivity. The principal indices are listed lowest first, and the birefringence is their spread.", "Tensors have x along a and y in the plane of a and b, and a Born tensor is that of the atom at its site's listed position, with a row for each direction of the field. An element's sites are numbered in the structure's order.", "The listed frequencies are harmonic, at Γ and transverse, with each degenerate set given once. Stability away from Γ wasn't calculated.", "The remaining notes are on the crystal's structure and ground state.", "r²SCAN puts Cu's and Ag's filled d levels too high, so such a compound's gap is typically 0.8 to 1.5 eV too narrow, and can close."], "caution": "Some of these results are doubtful; see the notes after them.", "structure": {"cell": {"a": 7.931, "b": 5.252, "c": 7.601, "beta": 88.77}, "sites": [["Ag", "2a", 0, 0, 0], ["As", "2c", 0, 0, 0.5], ["As", "4i", 0.3499, 0, 0.7033], ["O", "4i", 0.2261, 0, 0.5208], ["O", "4i", 0.2708, 0, 0.9022], ["O", "8j", 0.0173, 0.2414, 0.3249]], "relaxed_in": "r²SCAN", "starting_structure": "a calculated one from the Open Quantum Materials Database"}, "values": {"static_permittivity": 10.3, "electronic_permittivity": 3.64, "ionic_permittivity": 6.62, "refractive_index": 1.91, "principal_refractive_indices": [1.833, 1.89, 1.995], "birefringence": 0.162, "reflectance_below_the_gap": 0.097, "electronic_polarisability_Å3_per_formula_unit": 17.7, "static_permittivity_tensor": [[7.59, 0, -0.22], [0, 15.7, 0], [-0.22, 0, 7.49]], "electronic_permittivity_tensor": [[3.74, 0, -0.3], [0, 3.57, 0], [-0.3, 0, 3.6]], "born_charges_e": [{"site": "Ag", "mean": 1.32, "tensor": [[1.35, 0, -0.03], [0, 1.0, 0], [-0.23, 0, 1.62]]}, {"site": "As1", "mean": 4.97, "tensor": [[5.01, 0, -1.68], [0, 5.69, 0], [1.06, 0, 4.2]]}, {"site": "As2", "mean": 3.72, "tensor": [[3.7, 0, 0.33], [0, 4.13, 0], [-0.45, 0, 3.34]]}, {"site": "O1", "mean": -1.79, "tensor": [[-2.7, 0, -0.64], [0, -1.16, 0], [-0.61, 0, -1.51]]}, {"site": "O2", "mean": -1.27, "tensor": [[-1.25, 0, 0.27], [0, -1.05, 0], [0.23, 0, -1.52]]}, {"site": "O3", "mean": -1.9, "tensor": [[-1.46, -0.82, 0.45], [-0.78, -2.63, 0.65], [0.21, 0.66, -1.61]]}], "infrared_active_frequencies_cm-1": [30, 68, 123, 151, 233, 241, 273, 298, 316, 360, 365, 476, 486, 564, 713, 794, 858, 939], "permittivity_that_each_adds": [1.82, 0.51, 0.3, 0.24, 0.04, 0.02, 1.49, 0.56, 0.26, 0.07, 0.03, 0.27, 0.0, 0.22, 0.4, 0.22, 0.1, 0.05], "other_optical_frequencies_cm-1": [62, 144, 163, 206, 261, 309, 371, 394, 432, 463, 567, 687, 736, 881, 963], "highest_polar_longitudinal_frequency_cm-1": 970}, "ground_state": {"method": "r²SCAN", "program": "dft", "energy_above_hull_meV_per_atom": 39, "magnetic_order": "none"}, "notes_on_the_results": {"notes": ["The least direct gap is only 1.10 eV in r²SCAN, whose gaps are usually too narrow, so the electronic permittivity and the figures that grow with it may be too large. In our tests r²SCAN's ε∞ was 7% above measurement in GaAs, but 29% in Cu₂O, whose band edge has d states.", "Of the 6.62 that the ions add to the mean permittivity, 1.82 comes from the vibration at 30 cm⁻¹ (kinetic energy 76% Ag, 14% As and 10% O), 1.49 from that at 273 cm⁻¹ (73% O and 27% As) and 0.56 from that at 298 cm⁻¹ (58% As and 37% O). The polar vibrations' mean frequency, weighted by what each adds and taken over inverse squares, is 55 cm⁻¹.", "The lowest optical vibration's kinetic energy is 76% Ag, 14% As and 10% O, and the highest one's 79% O and 21% As.", "The structure's symmetry forbids piezoelectricity."]}, "run_times": {"this_property": ["r²SCAN DFPT Γ-point phonons, permittivity and Born charges with their ground state (12 atoms, 128 k-points, further k-points of its own for the field's response): 76 s on 16 vCPUs (AMD EPYC)."]}}